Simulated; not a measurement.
{"formula": "NaBiMn2Cl8", "space_group": "P2/m", "property": "refractive index and optical absorption", "method": {"name": "r²SCAN+U+rVV10 by independent particles, moved to HSE06's gap, without excitons, local fields, phonons or spin–orbit coupling", "program": "dft", "known_error": "We have no test on magnets, and in our tests on 54 other crystals with direct gaps over 1.2 eV, it missed the refractive index measured below the gap by 3% on average."}, "notes": ["In a magnet one shift for all transitions is crude, and those within an ion's own shell, which colour many such crystals, are missing. If p, d or f levels of Bi form a band edge, spin–orbit coupling mixes them, which can brighten a weak or forbidden transition, though not one that parity forbids, and can shrink the spread between polarisations.", "Spin–orbit coupling, which is left out, narrows the band gap by an estimated 0.87 eV, and may move the onsets by as much. A solar cell's efficiency could be far from this one.", "The onsets share the error of HSE06's gap. In our tests on 44 magnetic insulators of 3d metals, HSE06 missed the measured gap, mostly an edge of absorption, by 0.7 eV on average, and was usually too wide.", "The remaining notes are on the crystal's structure and ground state.", "In our tests on five chlorides and bromides, the gap in r²SCAN with a U was up to 1.5 eV too narrow.", "With spin–orbit coupling a gap in r²SCAN+U+rVV10 is usually too narrow, so it needn't be nearer the real one than the gap without.", "r²SCAN+U+rVV10 can choose the wrong magnetic order, or give one to a crystal that really has none."], "structure": {"cell": {"a": 5.985, "b": 7.779, "c": 6.333, "beta": 90.22}, "sites": [["Na", "1a", 0, 0, 0], ["Bi", "1b", 0, 0.5, 0], ["Mn", "2l", 0.5, 0.2359, 0.5], ["Cl", "2m", 0.2709, 0, 0.6524], ["Cl", "2n", 0.2708, 0.5, 0.648], ["Cl", "4o", 0.2562, 0.2509, 0.1719]], "relaxed_in": "r²SCAN+U+rVV10 (U = 1.7 eV on Mn)", "starting_structure": "a calculated one from the Alexandria database"}, "values": {"refractive_index_at_long_wavelengths": 1.95, "electronic_permittivity": 3.78, "refractive_index_at_589_nm": 2.01, "refractive_index_at_589_nm_by_polarisation": {"at 43° from a": 1.99, "along b": 2.01, "at 44° from c": 2.02}, "birefringence_at_long_wavelengths": 0.029, "birefringence_at_589_nm": 0.03, "abbe_number": 20, "onset_of_direct_absorption_at_1_per_μm_eV": 4.04, "onset_above_band_gap_eV": 0.1, "onset_of_direct_absorption_at_10_per_μm_eV": 4.35, "direct_absorption_at_589_nm_per_μm": 0, "efficiency_of_an_ideal_solar_cell_0.5_μm_thick_by_direct_absorption_percent": 0.0}, "ground_state": {"method": "r²SCAN+U+rVV10", "program": "dft", "energy_above_hull_meV_per_atom": 25, "magnetic_order": "antiferromagnetic"}, "notes_on_the_results": {"notes": ["Every transition is moved up by 0.60 eV, which makes the least direct gap 4.03 eV, as in HSE06. The band gap in HSE06 is 3.94 eV, and without phonons nothing is absorbed between the two.", "The transition across r²SCAN+U+rVV10's least direct gap is forbidden or nearly so: its Kane energy 2|p|²/m is under 0.01 eV. The first transition at that point whose mean Kane energy is 1 eV or more lies 0.24 eV higher.", "Some polarisation reaches 1 per μm at 4.03 eV, and at 4.49 eV all of them do, a spread of 0.46 eV. The first polarisation lies at 34° from c and the last at 39° from a, 85° apart.", "Up to 11 eV, the mean ε₂, smoothed by 0.1 eV, has peaks of 4.2 at 5.3 eV and 4.0 at 6.1 eV."]}, "run_times": {"this_property": ["HSE06 single point with band energies (24 atoms, 18 k-points, bands at 7 k-points, spin-polarised): 59 s on 32 vCPUs (Intel Xeon).", "r²SCAN+U+rVV10 single point with independent-particle optics (24 atoms, 80 k-points, 40-point k-mesh for the optics, 238 bands, k·p interpolation between the k-points, spin-polarised): 4.1 min on 16 vCPUs (Intel Xeon).", "r²SCAN+U+rVV10 single point with independent-particle optics (24 atoms, 80 k-points, 1 k-point for the optics, 68 empty bands, spin-polarised): 81 s on 16 vCPUs (Intel Xeon).", "Together these used 2.0 vCPU-hours."]}}